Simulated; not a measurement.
{"formula": "Pd8Cu2S", "space_group": "Immm", "property": "band gap", "method": {"name": "HSE06, without phonons or spin–orbit coupling", "program": "dft", "known_error": "In our tests HSE06 closed several narrow gaps, of up to 0.3 eV, and an optical one of 0.75 eV. A zero can also be false where the real crystal has a lower symmetry."}, "notes": ["The calculation keeps the crystal's symmetry, so it could miss a gap that needs orbitals or charges to order, or atoms to pair."], "values": {"band_gap_eV": 0.0}, "structure": {"cell": {"a": 4.447, "b": 5.528, "c": 13.061}, "sites": [["Pd", "4g", 0, 0.2558, 0], ["Pd", "4i", 0, 0, 0.1883], ["Pd", "8l", 0, 0.2422, 0.3642], ["Cu", "4j", 0.5, 0, 0.3147], ["S", "2b", 0, 0.5, 0.5]], "relaxed_in": "r²SCAN", "starting_structure": "a calculated one from the Alexandria database"}, "ground_state": {"method": "r²SCAN", "program": "dft", "energy_above_hull_meV_per_atom": 64, "band_gap_eV": 0.0, "magnetic_order": "none"}, "run_times": {"this_property": ["HSE06 single point with band energies (11 atoms, 135 k-points, bands at 13 k-points): 43 s on 16 vCPUs (AMD EPYC).", "HSE06 single point (11 atoms, 135 k-points): 32 s on 16 vCPUs (Intel Xeon).", "Together these used 20 vCPU-minutes."]}}